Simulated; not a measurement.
{"material": "amorphous SiO₂/largely crystalline HfO₂ with an oxide layer of 50% P and 50% Tc", "family": "dipole layers between amorphous silica and largely crystalline hafnia", "design": {"dopant": "P", "codopant": "Tc", "share": 50}, "added_cations_1e14_per_cm2": {"P": 3.63, "Tc": 3.63}, "method": "Learned potentials made this structure. NEP89 quenched the two films, and PET-MAD relaxed them, and then, with every mass set to 25 u, melted the middle of the stack at 5000 K, held it at 3200 K for 4.5 ps, cooled it to 1400 K in 9 ps and then to 100 K, and relaxed it. r²SCAN at 500 eV (PAW, Γ point, dipole correction) then relaxed it for up to 12 steps, towards 0.12 eV/Å. Atoms tagged 0 stayed where the potentials put them, and those tagged 2 moved as one body. The undoped stacks' and crystalline oxides' values were calculated beforehand in the DFT code, with the same PAW files. A threshold shift is the vacuum step of a blank, which is the same stack with a layer of HfO₂, less this stack's. In trials with P alone, no chain of bonds joined the silica to the hafnia in 3 of 16 cells. The shift of such a cell is that of two separate faces with the oxide between them, and not of a bonded gate stack. In trials with Tc alone, no chain of bonds joined the silica to the hafnia in 8 of 11 cells. The shift of such a cell is that of two separate faces with the oxide between them, and not of a bonded gate stack.", "check_against_measurements": "This method missed its check: for six elements, differences between mean shifts were 0.32 V off, where 0.25 was allowed and predicting no change gives 0.44. That supports a large change's direction, and not its size. The other quantities are unchecked. No measured shift was compared for P. No measured shift was compared for Tc.", "limits": "There is no silicon channel, gate metal or fixed charge, and the layer was put at the interface by hand. The potentials have no explicit long-range electrostatics. PET-MAD's energies favour large dipoles more than r²SCAN's do, so it probably exaggerates differences between layers. The slab's free faces can set its gap. The melt's height is fixed by an assumed volume for each oxide, which the added thickness mostly repeats.", "note": "This is one small glass. Its step scatters from glass to glass by 0.6 to 1.2 V, depending on the layer, so only the mean of many is a prediction. A state's shares are as the DFT code divides it among the atoms, and another division would give other shares.", "zero_of_the_shifts": "The blank only adds HfO₂ to HfO₂, which should shift nothing, yet its vacuum step lies 0.26 ± 0.05 V from that of the stack with no layer, for an unknown cause. So the zero of these shifts is unsure by about that much, and those from the blank were mostly more negative than the measured ones.", "left_out_of_the_mean_because": "the gap was under 0.2 eV", "r2SCAN": {"vacuum_step_hafnia_less_silica_eV": -2.711, "slab_gap_eV": 0.015, "highest_filled_state_shares": {"O": 0.96, "Si": 0.04, "Hf": 0.0, "Tc": 0.0, "P": 0.0}, "lowest_empty_state_shares": {"O": 0.44, "Si": 0.0, "Hf": 0.03, "Tc": 0.52, "P": 0.0}, "threshold_shift_V": 1.103, "largest_force_left_eV_per_angstrom": 1.055, "dopants": {"P": {"effective_coordination_number": 3.94, "oxygen_bond_angstrom": 1.539, "share_of_its_oxygens_on_Si": 0.12, "share_of_its_oxygens_on_Hf": 0.75}, "Tc": {"effective_coordination_number": 4.17, "oxygen_bond_angstrom": 1.762, "share_of_its_oxygens_on_Si": 0.17, "share_of_its_oxygens_on_Hf": 0.56}}, "Si_O_Si_bridges": 45, "oxygens_on_one_Si": 6, "O_O_bonds": 0}, "structure_from_the_learned_potentials": {"cell_angstrom": [10.5, 10.5, 31.0], "elements": "O O O Si O Si O Si O O O Si Si O Si O Si O O Si O O O Si Si O O O Si Si O Si O Si O Si O Si O Si O O Si O Si O O O O Si O O O O O O O O O O Si O Si O Si O O O O O Si O Hf Hf O Hf O O O O O O Hf O Hf Hf O Hf O Hf O O O O O Hf Hf Hf O O Hf O Hf O O O O Hf Hf O O O Hf O O O Hf O O Hf O O O Hf O O O O O O Hf O Hf O O O Hf O O Hf O O Hf O O O O O O Tc P O O O O O O O O O O O P O O O O Tc O O Tc P O O P Tc", "tags": "11101001101000111110100100000011100101010110010010110101001111001000111022211212212212111122111211121212112121212212112221222121211121221212122111111111111111111111111111111111", "positions_angstrom": [[2.669, 5.658, 9.806], [3.635, 1.042, 11.987], [4.839, 0.462, 9.766], [3.048, 6.274, 8.342], [5.774, 5.876, 9.746], [3.704, 4.766, 5.877], [3.866, 1.414, 7.387], [3.858, 10.346, 10.88], [4.751, 9.071, 11.499], [5.513, 8.206, 5.262], [6.767, 4.532, 11.954], [8.765, 9.824, 6.195], [5.03, 0.634, 8.204], [2.208, 0.648, 5.438], [1.208, 3.896, 12.985], [7.227, 9.92, 11.458], [5.633, 7.224, 8.841], [1.451, 9.201, 12.415], [8.409, 1.333, 9.764], [8.962, 6.721, 6.386], [7.001, 7.146, 11.531], [8.94, 5.704, 7.666], [10.147, 10.12, 5.35], [2.559, 4.136, 10.376], [7.987, 1.631, 8.181], [7.657, 6.452, 5.415], [0.04, 3.918, 8.823], [5.44, 9.821, 7.313], [5.764, 9.775, 5.706], [8.961, 4.293, 8.462], [3.424, 9.291, 17.82], [6.327, 8.633, 11.107], [0.684, 1.248, 9.113], [3.611, 1.467, 5.787], [2.461, 5.691, 5.274], [7.012, 5.603, 10.772], [8.666, 0.412, 7.385], [8.236, 0.685, 11.25], [1.766, 6.825, 7.521], [1.17, 10.208, 9.048], [6.324, 6.992, 7.46], [8.155, 4.795, 9.848], [3.884, 2.598, 12.484], [6.371, 1.542, 8.254], [6.106, 6.777, 5.854], [9.618, 0.016, 11.854], [8.414, 3.063, 7.532], [5.112, 5.533, 5.451], [2.559, 10.016, 9.931], [1.471, 6.856, 5.912], [6.338, 8.495, 9.5], [0.187, 9.227, 9.92], [4.819, 0.511, 5.11], [2.575, 3.08, 13.402], [8.879, 8.308, 6.791], [3.859, 3.663, 11.242], [3.632, 4.993, 7.497], [3.628, 3.132, 5.464], [1.256, 3.995, 11.374], [2.427, 3.096, 9.172], [0.061, 9.225, 11.542], [1.5, 0.399, 17.487], [1.202, 9.896, 5.857], [1.726, 8.403, 5.377], [6.917, 3.174, 12.817], [1.096, 9.805, 7.461], [4.09, 7.516, 8.54], [7.354, 10.024, 5.378], [7.698, 1.92, 12.159], [1.097, 2.632, 6.81], [1.057, 2.684, 8.388], [10.402, 6.494, 5.644], [4.164, 9.334, 25.456], [9.421, 9.329, 25.468], [5.311, 0.581, 25.89], [2.252, 8.187, 20.425], [1.513, 4.013, 22.208], [0.384, 2.329, 24.071], [2.981, 2.277, 19.797], [5.636, 5.833, 24.071], [5.307, 4.084, 25.885], [0.626, 5.105, 19.429], [4.16, 5.831, 25.455], [8.167, 2.329, 23.885], [8.715, 8.872, 21.866], [1.502, 0.581, 24.353], [6.858, 3.923, 22.252], [0.319, 5.359, 21.322], [7.716, 0.556, 17.48], [6.92, 9.481, 18.513], [0.387, 9.331, 24.073], [8.162, 5.833, 23.884], [1.534, 0.979, 22.21], [7.392, 9.409, 20.464], [4.217, 0.934, 21.882], [1.497, 7.58, 24.349], [8.084, 2.381, 21.77], [3.964, 6.119, 21.862], [7.038, 7.645, 22.317], [2.871, 0.586, 25.828], [0.312, 4.563, 17.526], [0.064, 7.576, 25.883], [3.111, 2.595, 21.728], [5.306, 7.582, 25.886], [6.771, 5.891, 17.803], [2.144, 10.214, 19.986], [8.125, 0.582, 25.846], [5.363, 10.028, 21.351], [4.161, 2.331, 25.458], [10.156, 9.175, 16.389], [2.91, 5.828, 23.866], [0.38, 1.778, 19.891], [1.498, 4.079, 24.35], [2.916, 9.342, 23.868], [5.71, 9.116, 16.791], [5.642, 9.334, 24.076], [4.966, 5.907, 18.806], [5.282, 0.168, 19.384], [2.867, 4.082, 25.824], [9.419, 2.327, 25.467], [0.382, 5.828, 24.067], [9.432, 6.946, 21.727], [8.121, 7.582, 25.841], [6.752, 4.082, 24.367], [0.064, 4.078, 25.885], [4.165, 6.968, 17.135], [2.914, 2.329, 23.867], [9.041, 1.979, 15.586], [2.868, 7.583, 25.818], [1.122, 8.106, 18.54], [7.641, 5.752, 21.637], [1.749, 6.977, 21.954], [9.416, 5.827, 25.466], [9.24, 4.124, 21.607], [8.121, 4.08, 25.841], [8.171, 9.339, 23.885], [3.445, 0.824, 18.604], [0.068, 0.578, 25.888], [4.304, 4.197, 18.152], [6.756, 0.582, 24.37], [6.852, 0.721, 22.265], [5.641, 2.331, 24.077], [6.751, 7.582, 24.368], [9.313, 5.956, 17.452], [5.362, 8.07, 18.91], [1.434, 7.8, 14.711], [9.802, 2.885, 17.932], [7.953, 3.631, 14.062], [5.734, 5.961, 20.741], [0.531, 0.435, 20.858], [4.593, 8.37, 17.53], [8.286, 5.823, 19.709], [4.158, 4.22, 21.881], [7.859, 2.226, 19.613], [7.058, 3.268, 17.202], [5.382, 2.706, 13.156], [2.865, 7.044, 12.463], [10.226, 7.662, 12.113], [3.266, 6.408, 19.956], [8.153, 7.929, 18.273], [10.383, 3.05, 13.57], [0.24, 9.053, 21.064], [3.65, 3.593, 16.848], [9.798, 10.183, 18.928], [0.981, 5.475, 13.426], [3.777, 2.042, 17.085], [9.382, 0.562, 21.761], [8.165, 2.224, 17.84], [2.107, 3.941, 17.012], [4.236, 4.08, 15.604], [1.357, 7.34, 13.106], [8.13, 6.386, 18.29], [4.038, 8.437, 21.424], [9.909, 4.318, 15.62], [9.316, 3.21, 14.75], [0.448, 9.558, 17.795]]}, "structure_after_r2SCAN": {"cell_angstrom": [10.5, 10.5, 31.0], "elements": "O O O Si O Si O Si O O O Si Si O Si O Si O O Si O O O Si Si O O O Si Si O Si O Si O Si O Si O Si O O Si O Si O O O O Si O O O O O O O O O O Si O Si O Si O O O O O Si O Hf Hf O Hf O O O O O O Hf O Hf Hf O Hf O Hf O O O O O Hf Hf Hf O O Hf O Hf O O O O Hf Hf O O O Hf O O O Hf O O Hf O O O Hf O O O O O O Hf O Hf O O O Hf O O Hf O O Hf O O O O O O Tc P O O O O O O O O O O O P O O O O Tc O O Tc P O O P Tc", "tags": "11101001101000111110100100000011100101010110010010110101001111001000111022211212212212111122111211121212112121212212112221222121211121221212122111111111111111111111111111111111", "positions_angstrom": [[2.692, 5.665, 9.814], [3.603, 0.988, 11.983], [4.822, 0.461, 9.766], [3.048, 6.274, 8.342], [5.751, 5.868, 9.681], [3.704, 4.766, 5.877], [3.866, 1.414, 7.387], [3.861, 10.306, 10.866], [4.755, 9.044, 11.489], [5.513, 8.206, 5.262], [6.541, 4.451, 11.749], [8.765, 9.824, 6.195], [5.03, 0.634, 8.204], [2.208, 0.648, 5.438], [1.282, 3.986, 12.88], [7.227, 9.883, 11.445], [5.627, 7.237, 8.821], [1.339, 9.292, 12.602], [8.414, 1.329, 9.764], [8.962, 6.721, 6.386], [6.993, 7.101, 11.505], [8.94, 5.704, 7.666], [10.147, 10.12, 5.35], [2.581, 4.122, 10.305], [7.987, 1.631, 8.181], [7.657, 6.452, 5.415], [0.04, 3.918, 8.823], [5.44, 9.821, 7.313], [5.764, 9.775, 5.706], [8.961, 4.293, 8.462], [2.826, 10.379, 17.568], [6.322, 8.598, 11.099], [0.717, 1.238, 9.145], [3.611, 1.467, 5.787], [2.461, 5.691, 5.274], [6.972, 5.59, 10.697], [8.666, 0.412, 7.385], [8.202, 0.667, 11.229], [1.766, 6.825, 7.521], [1.176, 10.19, 9.052], [6.324, 6.992, 7.46], [8.175, 4.804, 9.855], [3.837, 2.547, 12.441], [6.371, 1.542, 8.254], [6.106, 6.777, 5.854], [9.581, 0.039, 11.879], [8.414, 3.063, 7.532], [5.112, 5.533, 5.451], [2.557, 9.952, 9.943], [1.471, 6.856, 5.912], [6.346, 8.491, 9.495], [0.196, 9.236, 9.97], [4.819, 0.511, 5.11], [2.52, 3.026, 13.346], [8.879, 8.308, 6.791], [3.838, 3.6, 11.202], [3.632, 4.993, 7.497], [3.628, 3.132, 5.464], [1.263, 3.992, 11.284], [2.436, 3.106, 9.094], [0.023, 9.246, 11.583], [1.166, 1.592, 16.429], [1.202, 9.896, 5.857], [1.726, 8.403, 5.377], [6.788, 3.164, 12.657], [1.096, 9.805, 7.461], [4.09, 7.516, 8.54], [7.354, 10.024, 5.378], [7.616, 1.888, 12.132], [1.028, 2.567, 6.81], [1.037, 2.667, 8.388], [10.402, 6.494, 5.644], [3.637, 10.731, 24.564], [8.893, 10.726, 24.576], [4.783, 1.978, 24.998], [1.751, 9.59, 19.364], [0.951, 5.398, 21.319], [-0.143, 3.726, 23.18], [2.441, 3.608, 18.899], [5.109, 7.23, 23.179], [4.779, 5.481, 24.994], [0.205, 6.79, 18.548], [3.633, 7.228, 24.564], [7.639, 3.726, 22.994], [8.206, 10.282, 20.971], [0.974, 1.978, 23.462], [6.354, 5.329, 21.374], [-0.189, 6.814, 20.455], [7.024, 2.124, 16.676], [6.386, 10.991, 17.63], [-0.14, 10.728, 23.181], [7.634, 7.23, 22.993], [1.0, 2.331, 21.33], [6.913, 10.834, 19.537], [3.687, 2.318, 21.011], [0.969, 8.977, 23.458], [7.58, 3.787, 20.926], [3.408, 7.51, 20.921], [6.487, 9.06, 21.41], [2.343, 1.983, 24.937], [-0.058, 6.241, 16.654], [-0.464, 8.973, 24.992], [2.549, 3.96, 20.831], [4.779, 8.979, 24.995], [6.327, 7.295, 16.887], [1.493, 11.655, 19.08], [7.597, 1.979, 24.955], [4.846, 11.409, 20.51], [3.634, 3.728, 24.566], [9.584, 10.633, 15.313], [2.382, 7.225, 22.975], [-0.318, 3.323, 19.196], [0.97, 5.476, 23.459], [2.388, 10.739, 22.977], [4.831, 10.773, 16.077], [5.114, 10.731, 23.185], [4.548, 7.236, 17.913], [4.737, 1.552, 18.574], [2.34, 5.48, 24.933], [8.891, 3.724, 24.576], [-0.146, 7.225, 23.176], [8.94, 8.355, 20.955], [7.594, 8.979, 24.95], [6.225, 5.479, 23.476], [-0.464, 5.475, 24.994], [3.692, 8.37, 16.294], [2.387, 3.726, 22.976], [9.117, 2.984, 15.714], [2.34, 8.98, 24.927], [0.389, 9.569, 17.514], [7.141, 7.175, 20.722], [1.287, 8.346, 20.956], [8.888, 7.224, 24.575], [8.686, 5.572, 20.595], [7.593, 5.478, 24.95], [7.643, 10.736, 22.994], [2.918, 2.146, 17.755], [-0.46, 1.975, 24.997], [3.926, 5.521, 17.238], [6.229, 1.98, 23.479], [6.324, 2.122, 21.39], [5.113, 3.728, 23.186], [6.224, 8.979, 23.476], [8.81, 7.451, 16.477], [5.038, 9.379, 18.054], [0.967, 7.65, 14.981], [9.134, 4.817, 17.466], [7.863, 3.826, 13.762], [5.237, 7.291, 19.848], [-0.039, 1.861, 19.956], [4.044, 9.724, 16.863], [7.811, 7.604, 18.807], [3.575, 5.609, 20.927], [7.235, 3.588, 18.875], [6.744, 4.728, 16.39], [5.311, 2.678, 13.166], [2.912, 7.45, 13.025], [10.238, 7.683, 12.145], [2.824, 7.803, 18.976], [7.599, 9.471, 17.12], [10.377, 3.338, 13.528], [-0.359, 10.459, 20.072], [3.154, 4.899, 16.014], [9.276, 11.806, 17.909], [1.149, 5.593, 13.251], [3.31, 3.361, 16.26], [8.848, 1.901, 20.956], [7.764, 3.698, 17.168], [1.643, 5.26, 16.296], [3.629, 5.371, 14.711], [1.29, 7.463, 13.309], [7.644, 7.937, 17.314], [3.469, 9.861, 20.46], [9.553, 5.31, 14.901], [9.238, 3.905, 14.46], [-0.171, 11.029, 16.747]]}, "run_times": ["melt and quench of 2 cells with the learned potential PET-MAD, 64 runs (176 atoms): 3,109 to 8,227 s each on 4 vCPUs (AMD EPYC, Intel Xeon).", "r²SCAN relaxation, 126 runs (176 atoms): 161 to 2,006 s each on 16 vCPUs (AMD EPYC, Intel Xeon).", "HSE06 single point, 3 runs (176 atoms): 823 to 1,023 s each on 16 vCPUs (AMD EPYC)."]}